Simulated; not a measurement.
{"formula": "Cu3TaTe2Se2", "space_group": "Cmm2", "property": "lattice thermal conductivity", "of": {"temperature_K": 600}, "method": {"name": "the phonons' Boltzmann equation with three-phonon, four-phonon and isotope scattering, and wave-like tunnelling between branches, on forces from r²SCAN+rVV10", "program": "The DFT code, phono3py 4.13 and FourPhonon 1.3, with our own scripts for the force constants", "known_error": "In our test of r²SCAN near 300 K on 44 crystals that are bonded in three dimensions, it lay typically 13% above single crystals' measured values and 50% above polycrystals', and one in ten was off by a factor of 2."}, "notes": ["Te and Se are ordered here on sites with like surroundings, over which a real sample may mix them at random. The conductivity is the ordered model's. Scattering by disorder is left out, so the disordered alloy's may be several times lower, above all where it mixes unlike masses.", "The conductivity is a mean over directions, for the perfect lattice as it is at 0 K, whether or not that survives to this temperature.", "The force constants were fitted to the forces in 178 randomly displaced supercells, with Born charges found by perturbation theory with r²SCAN.", "The strongest bonds set the cubic forces' share, which says little of a loosely held atom.", "The carriers' medians are weighted by the heat that each mode carries, and that of the free path needn't be the product of the other two. These medians follow whichever modes still carry the heat, so more scattering can raise them.", "Branches are counted from the lowest at each wavevector.", "The phonons' mesh has 1,386 wavevectors, and a listed mode's share of the heat is that of all its equivalent wavevectors together. The modes nearest Γ also stand for the longer waves that the mesh misses, so their shares, and those of the lowest frequencies, depend on the mesh.", "Tunnelling between branches is in the conductivity, and is left out of the shares of the heat and of the medians.", "An element's sites are numbered in the order in which the structure lists them.", "Wavevectors q are in the reciprocal axes of the conventional cell.", "The values leave out spin–orbit coupling.", "The remaining notes are on the crystal's structure and ground state.", "r²SCAN+rVV10 puts Cu's and Ag's filled d levels too high, so such a compound's gap is typically 0.6 to 1.1 eV too narrow, and can close."], "values": {"conductivity_W_per_m_K": 2.3, "conductivity_by_axis_W_per_m_K": {"a": 2.4, "b": 2.2, "c": 2.2}, "isotopically_pure_conductivity_W_per_m_K": 2.3, "conductivity_in_100_nm_grains_W_per_m_K": 1.5, "conductivity_by_axis_within_one_100_nm_grain_W_per_m_K": {"a": 1.6, "b": 1.4, "c": 1.4}, "frequency_below_which_heat_is_carried_in_100_nm_grains_cm-1": {"50%": 38, "90%": 64}, "percent_of_heat_by_the_lowest_three_branches_in_100_nm_grains": 88, "lattice_thermal_diffusivity_mm2_per_s": 1.3, "isochoric_heat_capacity_MJ_per_m3_K": 1.71, "heat_carriers": {"median_free_path_nm": 42, "median_speed_km_per_s": 1.8, "median_lifetime_ps": 23, "percent_of_heat_capacity_that_carries_half_the_heat": 0.81}, "frequency_below_which_heat_is_carried_cm-1": {"50%": 33, "90%": 57}, "percent_of_heat_by_frequency_cm-1": {"0 to 20": 26, "20 to 30": 20, "30 to 40": 23, "40 to 50": 15, "50 to 60": 8, "60 to 70": 3, "over 70": 5}, "percent_of_heat_by_branch": {"1": 28, "2": 31, "3": 33, "4": 2, "5": 1, "6": 0, "7 to 24": 4}, "modes_that_carry_the_most_heat": [{"branch": 3, "at": "q = (0, 1/7, 0)", "equivalent_wavevectors": 2, "frequency_cm-1": 18, "speed_km_per_s": 3.0, "lifetime_ps": 100, "percent_of_heat": 2.8}, {"branch": 3, "at": "q = (0, 0, 1/11)", "equivalent_wavevectors": 2, "frequency_cm-1": 17, "speed_km_per_s": 3.2, "lifetime_ps": 85, "percent_of_heat": 2.4}, {"branch": 3, "at": "q = (1/9, 0, 0)", "equivalent_wavevectors": 2, "frequency_cm-1": 16, "speed_km_per_s": 3.5, "lifetime_ps": 78, "percent_of_heat": 2.1}, {"branch": 3, "at": "q = (1/9, 1/7, 1/11)", "equivalent_wavevectors": 8, "frequency_cm-1": 29, "speed_km_per_s": 2.9, "lifetime_ps": 26, "percent_of_heat": 1.8}, {"branch": 3, "at": "q = (1/9, 0, 1/11)", "equivalent_wavevectors": 4, "frequency_cm-1": 23, "speed_km_per_s": 3.1, "lifetime_ps": 41, "percent_of_heat": 1.8}, {"branch": 3, "at": "q = (1/9, 1/7, 0)", "equivalent_wavevectors": 4, "frequency_cm-1": 24, "speed_km_per_s": 3.2, "lifetime_ps": 33, "percent_of_heat": 1.6}, {"branch": 1, "at": "q = (1/9, 1/7, 1/11)", "equivalent_wavevectors": 8, "frequency_cm-1": 17, "speed_km_per_s": 1.8, "lifetime_ps": 57, "percent_of_heat": 1.6}, {"branch": 2, "at": "q = (1/9, 1/7, 1/11)", "equivalent_wavevectors": 8, "frequency_cm-1": 18, "speed_km_per_s": 1.9, "lifetime_ps": 49, "percent_of_heat": 1.5}], "heat_capacity_weighted_anharmonic_linewidth_percent_of_frequency": 4.0, "that_linewidth_without_four_phonon_scattering_percent": 2.0, "cubic_forces_at_classical_thermal_displacements_percent_of_harmonic": 27, "four_phonon_percent_of_heat_carrying_phonons_scattering": 13, "tunnelling_percent_of_conductivity": 4}, "structure": {"cell": {"a": 8.081, "b": 8.254, "c": 5.738}, "sites": [["Cu", "2a", 0, 0, 0], ["Cu", "4c", 0.25, 0.25, 0.4886], ["Ta", "2a", 0, 0, 0.495], ["Te", "4d", 0.2685, 0, 0.7599], ["Se", "4e", 0, 0.2414, 0.2489]], "relaxed_in": "r²SCAN+rVV10", "starting_structure": "a calculated one from the Materials Project"}, "ground_state": {"method": "r²SCAN+rVV10", "program": "dft", "energy_above_hull_meV_per_atom": 2, "magnetic_order": "none"}, "notes_on_the_results": {"notes": ["The conductivity would be 16% higher without four-phonon scattering, and unchanged in the relaxation-time approximation.", "Our own correction for the longest sound waves, which phono3py's mesh samples poorly, gives 12% of the conductivity.", "The grains' walls are taken to scatter every phonon. The conductivity in grains includes 0.08 W/(m K) of tunnelling, which was calculated again with the walls' scattering added to the modes' widths. The values by axis within one grain include tunnelling.", "Tunnelling isn't calculated again for the mean values without four-phonon scattering and with one isotope of each element, but is held at 0.08 W/(m K).", "By the fitted force constants, the lowest optical mode at Γ is 65 cm⁻¹, with 52% of its kinetic energy on Te and 39% on Cu (22% on Cu2 and 17% on Cu1); and the lowest mode of the waves that double the cell, at q = (1/2, 1/2, 0), is 36 cm⁻¹, moving the atoms mostly along c, with 33% of its kinetic energy on Te, 25% on Cu (17% on Cu2), 23% on Ta and 19% on Se. Under 40 cm⁻¹ the fit can be off by tens of cm⁻¹, and can hide a weak instability. A mode can be low because its atoms are heavy, so these shares needn't show which atom is held most loosely.", "A separate calculation of its harmonic spectrum, by frozen waves, found no imaginary mode at its own wavevectors."]}, "run_times": {"this_property": ["Drawing of randomly displaced supercells: 1 s on 4 vCPUs (AMD EPYC).", "r²SCAN+rVV10 single point, 122 runs: from 8 s (32 atoms, 9 k-points) to 35 s (40 atoms, 2×2×2 k-mesh) on 16 vCPUs, summing to 29 min.", "r²SCAN+rVV10 single point, 60 runs: from 16 s (24 atoms, 2×2×2 k-mesh) to 33 s (24 atoms, 12 k-points) on 4 vCPUs (AMD EPYC), summing to 25 min.", "r²SCAN DFPT permittivity and Born charges with their ground state (8 atoms, 96 k-points, further k-points of its own for the field's response): 26 s on 16 vCPUs (AMD EPYC).", "phono3py and FourPhonon, phonon Boltzmann transport with three-phonon scattering and randomly sampled four-phonon processes, after a fit of force constants to given forces (8 atoms, 1,386 three-phonon q-points): 4.2 min on 16 vCPUs (AMD EPYC).", "Together these used 11 vCPU-hours."]}}